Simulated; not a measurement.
{"formula": "Ag5AsSe6", "space_group": "C2/m", "property": "relaxed structure and formation energy", "method": {"name": "r²SCAN", "program": "dft", "known_error": "On compounds other than oxides and halides in our tests, it missed measured formation enthalpies by 0.06 eV per atom and volumes by 1.6% on average. Its competing phases and elements may have used any of our builds. Put on one zero, their energies agreed within 0.13 meV per atom in nine of ten, but about one magnetic run in fifty ended in another state."}, "notes": ["A learned potential took the relaxation's first steps, and DFT finished it. No distortion of lower symmetry was looked for, except any that an order of spins or orbitals brings, so the crystal may be unstable against one.", "The hull is built from a list of measured and predicted phases of these elements, in the same method. Most of those were relaxed by a learned potential and then loosely by DFT, which in a few left the potential's cell as it was.", "In our tests the cohesive energies of 22 transition metals missed by 0.4 eV per atom on average, and a compound carries its elements' errors in proportion.", "The states at the Fermi level are averaged over about 0.1 eV.", "A label such as Ag1 counts that element's sites, in the structure's order.", "The formation energy is relative to fcc Ag, black As (not its usual form) and trigonal Se.", "Our list of phases has no other structure of this formula, so none was compared."], "values": {"formation_energy_eV_per_atom": -0.082, "energy_above_hull_meV_per_atom": 48, "cohesive_energy_eV_per_atom": 2.78, "band_gap_eV": 0.0, "states_at_fermi_level_per_eV_per_atom": 0.52, "unenhanced_sommerfeld_coefficient_mJ_per_K2_per_mol_of_atoms": 1.22, "density_g_per_cm3": 7.18, "volume_Å3_per_atom": 20.97, "magnetic_order": "none", "dimensions_of_bonding": 3, "is_polar": false, "nearest_neighbours_Å": {"Ag–Se": 2.61, "As–Se": 2.66}, "neighbours": {"Ag1": "6 Se (4 at 2.75 and 2 at 2.93 Å) [AgSe₆ octahedron, angles 86 to 94°]", "Ag2": "6 Se (2 at 2.61, 2 at 2.80 and 2 at 2.89 Å) [AgSe₆ octahedron, uneven bonds, angles 86 to 98°]", "Ag3": "6 Se (2 at 2.66, 2 at 2.69 and 2 at 3.00 Å) [AgSe₆ octahedron, uneven bonds, angles 83 to 94°]", "As": "6 Se (4 at 2.66 and 2 at 2.69 Å) [AsSe₆ octahedron]", "Se1": "5 Ag (2 at 2.66, 2 at 2.80 and 1 at 2.93 Å) and 1 As at 2.69 Å", "Se2": "5 Ag at 2.61 to 3.00 Å and 1 As at 2.66 Å"}, "shortest_distances_of_other_pairs_Å": {"Ag–Ag": 3.67}, "lowest_mixture_of_other_formulas": [{"formula": "Ag3AsSe3", "space_group": "Pnma", "share_of_atoms": 0.583, "formation_energy_eV_per_atom": -0.153}, {"formula": "AgSe2", "space_group": "Pnnm", "share_of_atoms": 0.333, "formation_energy_eV_per_atom": -0.088, "structure_is_by_analogy": true}, {"formula": "Ag2Se", "space_group": "P2_12_12_1", "share_of_atoms": 0.083, "formation_energy_eV_per_atom": -0.132, "structure_is_from": "the Materials Project"}], "energy_above_that_mixture_meV_per_atom": 48}, "structure": {"cell": {"a": 6.845, "b": 11.588, "c": 6.783, "beta": 110.73}, "sites": [["Ag", "2a", 0, 0, 0], ["Ag", "4g", 0, 0.3418, 0], ["Ag", "4h", 0, 0.1721, 0.5], ["As", "2d", 0, 0.5, 0.5], ["Se", "4i", 0.2382, 0, 0.7166], ["Se", "8j", 0.2256, 0.3377, 0.7593]], "relaxed_in": "r²SCAN", "before_relaxation": {"source": "a calculated one from the Alexandria database", "space_group": "C2/m", "cell": {"a": 6.918, "b": 11.675, "c": 6.841, "beta": 110.82}, "sites": [["Ag", "2a", 0, 0, 0], ["Ag", "4g", 0, 0.3413, 0], ["Ag", "4h", 0, 0.1725, 0.5], ["As", "2d", 0, 0.5, 0.5], ["Se", "4i", 0.2364, 0, 0.7151], ["Se", "8j", 0.2247, 0.3376, 0.7613]]}}, "notes_on_the_results": {"notes": ["Through their 6 Se, Ag1 and Ag2 each share edges with 10 Ag and 2 As, and corners with 4 Ag (Ag–Se–Ag 171 to 177°) and 2 As. Through its 6 Se, Ag3 shares edges with 9 Ag and 3 As, and corners with 6 Ag (Ag–Se–Ag 171 to 177°). Through its 6 Se, As shares edges with 12 Ag, and corners with 6 Ag.", "No lower state came from starting with parallel or opposed spins."]}, "run_times": {"relaxation_and_ground_state": ["The learned potential PET-MAD, first guess at the structure, which DFT may not use (12 atoms): 10 s on 4 vCPUs (AMD EPYC).", "r²SCAN single point, 3 runs (12 atoms): from 13 s (135 k-points, light settings) to 38 s (160 k-points, light settings) on 4 vCPUs (Intel Xeon), summing to 78 s.", "r²SCAN single point, 9 runs: from 7 s to 24 s (both of those: 12 atoms, 135 k-points, spin-polarised, light settings) on 16 vCPUs, summing to 1.9 min.", "r²SCAN relaxation (12 atoms, 160 k-points, 6 steps): 16 s on 16 vCPUs (AMD EPYC).", "r²SCAN single point with band energies (12 atoms, 192 k-points, bands at 222 k-points): 15 s on 16 vCPUs (AMD EPYC).", "Together these used 45 vCPU-minutes."]}}